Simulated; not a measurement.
{"formula": "Y3Al5O12", "space_group": "Ia-3d", "property": "the phonon spectrum, its stability, and the vibrational entropy and zero-point energy", "method": {"name": "harmonic phonons, starting from the crystal as relaxed in r²SCAN", "program": "dft", "settings": {"functional": "PBEsol"}, "run_in": "PBEsol", "as_run": ["The crystal was first relaxed again in that method, from 10.83 to 10.78 Å³ per atom.", "The LO–TO splitting is from Born charges and ε∞ found by perturbation theory with PBEsol."], "by_quantity": ["standard entropy: PBEsol, harmonic, at 298 K, on the crystal relaxed again in that", "heat capacity: PBEsol, harmonic, at constant volume, at 298 K, on the crystal relaxed again in that", "highest phonon at Γ without LO–TO splitting: PBEsol, harmonic, on the crystal relaxed again in that"], "in_general": "Force constants come from frozen waves, after relaxing the crystal again if the functional is another, and the LO–TO splitting from Born charges. Anharmonicity is left out, so a structure that heat keeps stable can have imaginary modes. Soft modes depend strongly on the cell, and therefore on the functional. Nine in ten simple crystals' entropies lie within 6% of measured ones (76 tests; CRC Handbook; Robie and Hemingway, 1995). The DFT code gives the forces and Born charges. Our own scripts find the force constants and frequencies at the calculated wavevectors. phonopy interpolates between them, and the scripts sum over its modes."}, "notes": ["Harmonic phonons with PBEsol, by frozen waves at 2 distinct wavevectors, interpolated by phonopy from a superlattice that is at least 11 Å across. The crystal was first relaxed again in that method, from 10.83 to 10.78 Å³ per atom. The LO–TO splitting is from Born charges and ε∞ found by perturbation theory with PBEsol.", "Dispersion: the lowest and highest modes' frequencies in cm⁻¹ along three lines from Γ, in the reciprocal axes of the conventional cell, up to the wave that doubles the primitive cell. A point with * is interpolated. At ζ = 0 the modes have the field of a long wave along that line."], "values": {"has_no_imaginary_phonon_by_PBEsol": true, "lowest_optical_phonon_at_Γ_(negative_if_imaginary)_by_PBEsol_in_cm⁻¹": 117, "highest_phonon_at_Γ_without_the_LO_shift_by_PBEsol_in_cm⁻¹": 847, "lowest_phonon_among_the_waves_that_double_the_cell_(negative_if_imaginary)_by_PBEsol_in_cm⁻¹": 111, "most_imaginary_phonon_(negative_or_0_if_there_is_none)_by_PBEsol_in_cm⁻¹": 0, "top_of_the_phonon_spectrum_by_PBEsol_in_cm⁻¹": 847, "mean_phonon_frequency_by_PBEsol_in_cm⁻¹": 423, "ratio_of_the_lowest_phonon_gap's_upper_edge_to_its_lower_(1_if_there_is_no_gap)_by_PBEsol": 1.06, "zero-point_energy_by_PBEsol_in_meV_per_atom": 78.6, "vibrational_entropy_at_298_K_by_PBEsol_in_J/(K·mol_of_atoms)": 14.7, "harmonic_heat_capacity_at_298_K_by_PBEsol_in_J/(K·mol_of_atoms)": 17.6}, "structure": {"cell": {"a": 12.01}, "sites": [["Y", "24c", 0.125, 0, 0.25], ["Al", "16a", 0, 0, 0], ["Al", "24d", 0.375, 0, 0.25], ["O", "96h", 0.0307, 0.0504, 0.6489]], "relaxed_in": "r²SCAN", "starting_structure": "a measured one from the Crystallography Open Database"}, "notes_on_the_results": {"notes": ["Structure in PBEsol: {\"group\": \"Ia-3d\", \"cell\": {\"a\": 11.991}, \"sites\": [[\"Y\", \"24c\", 0.125, 0, 0.25], [\"Al\", \"16a\", 0, 0, 0], [\"Al\", \"24d\", 0.375, 0, 0.25], [\"O\", \"96h\", 0.0301, 0.0513, 0.649]]} Neighbours: Y has 8 O (4 at 2.30 and 4 at 2.43 Å). Al1 has 6 O at 1.92 Å [AlO₆ octahedron, angles 86 to 94°]. Al2 has 4 O at 1.77 Å [AlO₄ tetrahedron, angles 100 to 114°]. O has 2 Al at 1.77 and 1.92 Å (130° apart) and 2 Y at 2.30 and 2.43 Å. The shortest Y–Al distance is 3.00 Å, Al–Al 3.35 Å and Y–Y 3.67 Å.", "Stability: no mode is imaginary at the wavevectors that were calculated, and the interpolation finds none between them, though it can miss a weak instability to a uniform strain.", "At Γ the optical modes are at 117 (×3), 129 (×3), 137 (×3), 138 (×3), 143 (×3), 156 (×3), 156 (×2), 163, 170 (×3), 170, 181 (×3), 209 (×3), 211 (×3), 212 (×2), 214 (×3), 214 (×3), 233 (×3), 251 (×2), 251 (×3), 254 (×3), 255, 267 (×3), 274 (×3), 282 (×3), 284 (×3), 294 (×3), 299 (×3), 306 (×2), 308, 317 (×3), 321 (×3), 321, 328 (×2), 329 (×2), 345 (×3), 353 (×3), 354 (×2), 357, 358 (×3), 359 (×3), 367 (×3), 371 (×3), 373 (×3), 375, 377 (×3), 386 (×2), 388, 396 (×3), 398 (×3), 413, 424 (×3), 425 (×3), 425 (×3), 428 (×2), 429, 430 (×2), 433 (×3), 443 (×3), 453 (×3), 457 (×3), 461, 464 (×3), 495 (×3), 498, 502 (×3), 504 (×2), 509 (×2), 513 (×2), 518 (×3), 523 (×3), 540, 548 (×3), 549 (×3), 563 (×3), 575 (×3), 591 (×2), 632, 672 (×3), 684 (×3), 684 (×3), 688 (×3), 695 (×2), 710 (×3), 711 (×3), 714 (×3), 736 (×3), 737 (×2), 741, 745 (×2), 747 (×2), 763, 766 (×3), 775 (×3), 775 (×3), 829, 840 (×3) and 847 cm⁻¹. That is without the field of a longitudinal wave, which raises no mode above the highest. No mode elsewhere is higher.", "On the zone's boundary, where a wave doubles the cell, the lowest mode at each point is 111 cm⁻¹ at H. The softest has 63% of its kinetic energy on Y, 21% on O and 16% on Al. Y moves furthest.", "Branches, with each element's share of their kinetic energy: 192 from 0 to 632 cm⁻¹ (57% O, 24% Al, 19% Y); 48 from 672 to 847 cm⁻¹ (72% O, 27% Al). The gap between them is 40 cm⁻¹ wide, and the frequency of its upper edge is 1.06 times that of its lower edge.", "The mean frequency is 423 cm⁻¹. By element it is 192 for Y, 443 for Al and 472 for O. At 298 K the root-mean-square displacement along one axis is 0.061 Å for Y, 0.059 Å for Al and 0.068 Å for O.", "The zero-point energy is 78.6 meV per atom, and the vibrational free energy, with it, is 60 meV per atom at 298 K, −10 at 600 K and −157 at 1000 K. At 298 K the entropy is 14.7 and the heat capacity at constant volume 17.6 J/(K·mol of atoms), which is 71% of 3R. These leave out anharmonicity and thermal expansion.", "Along (ζ, 0, 0), ζ = 0: 0 (×3), 117 (×2), 117, 129 (×3), 137 (×3), 138 (×3), 143 (×3), 156 (×2), 156 (×2), 163, 166, 170 (×2), 170, 170, 181 (×3), …, 775 (×3), 829, 836, 840 (×3), 847; ζ = 1/2*: 64 (×2), 109, 113, 117 (×2), 120, 121 (×2), 126, 129, 134 (×2), 139 (×2), 141, 145 (×2), 148, 153, 158 (×2), …, 829, 834, 836 (×2), 837, 839; ζ = 1: 111 (×6), 112 (×2), 115 (×4), 145 (×6), 150 (×4), 178 (×4), 182 (×6), 203 (×2), 208 (×6), 218 (×6), 242 (×2), 255 (×4), 264 (×6), 266 (×2), 279 (×6), …, 740 (×6), 753 (×2), 782 (×6), 798 (×2), 831 (×6).", "Along (ζ, ζ, 0), ζ = 0: as above; ζ = 1/4*: 46, 48, 80, 113, 114, 119, 123, 125, 130, 131, 133, 137, 138, 138, 140, …, 833, 836, 840, 841, 843; ζ = 1/2*: 87 (×2), 89 (×2), 122 (×4), 132 (×2), 135 (×2), 137 (×2), 140 (×2), 151 (×2), 152 (×2), 156 (×2), 166 (×2), 171 (×2), 181 (×2), 189 (×4), 195 (×2), …, 784 (×2), 792 (×2), 830 (×2), 834 (×2), 841 (×2).", "Along (ζ, ζ, ζ), ζ = 0: as above; ζ = 1/2*: 100 (×4), 112 (×4), 137 (×4), 137 (×4), 151 (×4), 173 (×4), 175 (×4), 181 (×4), 203 (×4), 204 (×4), 214 (×4), 227 (×4), 244 (×4), 247 (×4), 263 (×4), …, 749 (×4), 756 (×4), 772 (×4), 813 (×4), 840 (×4); ζ = 1: 111 (×6), 112 (×2), 115 (×4), 145 (×6), 150 (×4), 178 (×4), 182 (×6), 203 (×2), 208 (×6), 218 (×6), 242 (×2), 255 (×4), 264 (×6), 266 (×2), 279 (×6), …, 740 (×6), 753 (×2), 782 (×6), 798 (×2), 831 (×6)."]}, "run_times": {"this_calculation": ["PBEsol single point, 2 runs (80 atoms): 12 s (3×3×3 k-mesh) and 18 s (16 k-points) on 4 vCPUs (AMD EPYC).", "PBEsol single point, 19 runs: from 14 s (80 atoms, 16 k-points) to 36 s (160 atoms, 2×2×2 k-mesh) on 16 vCPUs (Intel Xeon), summing to 6.9 min.", "PBEsol relaxation (80 atoms, 3×3×3 k-mesh, 6 steps): 13 s on 16 vCPUs (AMD EPYC).", "PBEsol single point with band energies, 3 runs (80 atoms, 3×3×3 k-mesh): from 7 s (bands at 2 k-points) to 11 s (bands at 8 k-points) on 16 vCPUs, summing to 29 s.", "PBEsol DFPT permittivity and Born charges with their ground state (80 atoms, 3×3×3 k-mesh, further k-points of its own for the field's response): 26 s on 16 vCPUs (AMD EPYC).", "phonopy, phonon spectrum and thermal properties from given force constants (80 atoms): 12 s on 4 vCPUs (AMD EPYC).", "phonopy, phonon dispersion from given force constants (80 atoms): 3 s on 4 vCPUs (AMD EPYC).", "Together these used 2.2 vCPU-hours."]}}